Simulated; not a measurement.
{"formula": "ScPdPtGa", "space_group": "F-43m", "property": "vacancy", "of": {"defect": "Pt vacancy", "ends_as": "Pd on Pt's site beside a vacancy of Pd", "charge": 0}, "method": {"name": "r²SCAN supercell, relaxed in a fixed cell", "program": "dft", "known_error": "In 25 pure metals the vacancy's energy was 0.3 eV from the measured one on average and up to 1.1 eV off; no alloy or metallic compound was checked, and of magnetic compounds only two oxides, whose O vacancies were 0.3 and 0.9 eV too high."}, "notes": ["It is in a supercell of 64 atoms that repeats every 11.0 Å.", "In the compound the chemical potential of Pt is at most its element's, and wherever it is lower, the vacancy costs less by as much.", "The values leave out spin–orbit coupling."], "caution": "Some of these results are doubtful; see the notes after them.", "structure": {"cell": {"a": 6.345}, "sites": [["Sc", "4a", 0, 0, 0], ["Pd", "4c", 0.25, 0.25, 0.25], ["Pt", "4d", 0.75, 0.75, 0.75], ["Ga", "4b", 0.5, 0.5, 0.5]], "relaxed_in": "r²SCAN", "starting_structure": "a calculated one from the Alexandria database"}, "values": {"formation_energy_with_its_atom_put_in_its_element_eV": 1.01, "the_same_with_no_atom_moved_eV": 1.85, "element_as": "fcc Pt (space group Fm-3m)", "change_of_net_moment_muB": 0.0}, "ground_state": {"method": "r²SCAN", "program": "dft", "energy_above_hull_meV_per_atom": 36, "magnetic_order": "none"}, "notes_on_the_results": {"notes": ["The energy with no atom moved is rough, since it adds the gain by relaxing as found on the relaxation's coarser k-points.", "Relaxing moves the nearest atoms: 4 Sc by under 0.01 Å on average; 4 Ga by 0.05 Å outwards on average; 6 Pd by between 3.12 Å inwards and 0.15 Å outwards. One Pd atom moves into the empty site and leaves its own, so the defect is an antisite beside a vacancy of Pd. The distances that shorten by 0.4 Å or more, to under 3.6 Å, are 2 Pd–Sc from 5.26 to 2.76 Å, 2 Ga–Pd from 5.26 to 2.75 Å, 4 Pd–Pd from 4.49 to 3.00 Å and 1 Pd–Pd from 6.34 to 3.26 Å.", "The final run's finer k-points raised the vacancy's energy by 0.08 eV, which is included. The vacancy is set against the supercell relaxed without it, which lies 0.13 eV under the undistorted crystal. A learned potential (PET-OMat) gave DFT its first guess, and found no other low minimum by pushing the atoms around this vacancy. The potential also relaxed nearby atoms of other elements into the empty site. Only its lowest result was a further starting structure for DFT, with one Pd moved in from 3.2 Å away. That led to the lowest form. Its lead over the other forms may include the crystal's own gain. A form with the site still empty could persist behind a barrier, which wasn't calculated. Such a search can miss a still lower form. Also relaxed: the same site from its first guess, 0.65 eV higher (its largest move is Sc's 0.23 Å)."]}, "run_times": {"this_property": ["The learned potential PET-OMat, relaxations of a supercell with a vacancy (63 atoms, 1 defect position): 34 s on 16 vCPUs (Intel Xeon).", "r²SCAN relaxation in a fixed cell (63 atoms, 3×3×3 k-mesh, 4 steps): 37 s on 16 vCPUs (Intel Xeon).", "r²SCAN single point, 4 runs (63 atoms): from 16 s (3×3×3 k-mesh) to 59 s (3×3×3 k-mesh, spin-polarised) on 16 vCPUs, summing to 2.5 min.", "r²SCAN single point, 2 runs (4 atoms): 4 s (432 k-points) and 14 s (3,456 k-points) on 4 vCPUs.", "r²SCAN relaxation in a fixed cell, 2 runs (3×3×3 k-mesh): 5.1 min (64 atoms, 7 steps) and 20 min (63 atoms, 9 steps) on 4 vCPUs (Intel Xeon).", "r²SCAN single point, 2 runs (63 atoms, 3×3×3 k-mesh, spin-polarised): 12 to 15 min each on 4 vCPUs (Intel Xeon).", "r²SCAN single point, 2 runs (6×6×6 k-mesh): 3.2 min (63 atoms) and 4.5 min (64 atoms) on 16 vCPUs (Intel Xeon).", "Together these used 6.6 vCPU-hours.", "Its runs, timed or not, include those on the perfect crystal, but not any shared ones behind its element's energy.", "Besides those, the learned potential PET-OMat, relaxations with an atom of another element moved into the empty site: 3 min on 16 vCPUs (Intel Xeon), for 64 vacancies at once."]}}